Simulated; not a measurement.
{"property": "hyperfine couplings of a paramagnetic defect, as ESR and ENDOR would see them", "host": "bixbyite In₂O₃", "formula": "In2O3", "defect": "Cd on a site of In", "symbol": "Cd_In", "charge": 0, "spin_S": "1/2", "lies_on": "site 2 of In's 2 kinds (6 O at a mean 2.19 Å in the crystal)", "method": "Every coupling is calculated by DFT, and not measured, in the plane-wave PAW program VASP 6.6.1 (a patched build), with the tensors as in Szász, Hornos, Marsman and Gali (Phys. Rev. B 88, 075202). Each is under its method's name: the screened hybrid HSE06; DD-PBE0, an unscreened hybrid with a share of 1/ε∞ = 0.232 of exact exchange (with ε∞ from r²SCAN in our DFT code); the meta-GGA r²SCAN; or the GGA PBEsol. With less exact exchange a trapped carrier tends to spread further. The cell has 160 sites, on r²SCAN's lattice from our DFT code, with the Γ point alone, a cutoff of 400 eV and the PAW files Cd_GW, In_d and O. The starting structure and the spin came from an earlier search over sites, shapes and spins, in r²SCAN and HSE06 in our DFT code. HSE06 relaxed it at that spin, aiming at forces under 0.05 eV/Å. Each method was then made self-consistent at that one structure and spin, from HSE06's orbitals. The contact term includes VASP's perturbative term for the core's polarisation at O, which VASP finds with a GGA's potential in every method. It leaves out the frozen core's polarisation at Cd and In. The calculation is scalar-relativistic, with no spin–orbit coupling, and so has no g shift and no orbital term. It has no vibrations either. Nuclear spins, moments and abundances are from EasySpin's table, after Stone (IAEA INDC(NDS)-0658 and 0650).", "lab_check": "For nuclei other than transition-metal guests' own, the method passed its check against 73 measured couplings of 45 centres: HSE06's median error in a coupling's size was 7%, with 65 within 30%. DD-PBE0's was 7%, r²SCAN's 10% and PBEsol's 19%. HSE06's median error in 16 measured quadrupole couplings' sizes was 8%, and 58 of 71 centres had the point group of their source's model. Signs weren't checked, and many of the measured values were read from abstracts or from others' tables. Another 8 measured centres have no finished calculation.", "known_error": "In tests in HSE06 on a few centres, the largest coupling of the atom with the most spin changed by up to 7% in a cell twice as large (5 centres, in SiC, AlN, Si₃N₄ and HfO₂), by up to 3% with a higher cutoff and finer grids (9 centres), and by under 1% when relaxed further (10). In the first two of those tests, weaker couplings changed by up to 11% and 6%. All of those were at the Γ point. For five more centres in smaller cells of InGaZnO₄, In₂O₃ and ZnO, three of them at a mean-value point, the higher cutoff and finer grids changed none by over 4%. In narrower gaps the spin reaches further, and the errors are larger: for Se⁺ in Si, in PBEsol, 512 sites on a mesh changed the nearest Si's coupling by about 20%, and a weaker one by over a factor of two. Each PAW file was tested on a few small radicals or free ions, against all-electron X2C in PySCF in the same functional, with the coupling's operator by our own code. Each isotope below has VASP's error in a for the worst test with s-like spin, and for the worst with pure p or d spin, whose a comes from polarisation alone, where there was such a test. Those errors are percentages of the all-electron HSE06 value, and a positive one lies on the side away from zero. With p or d spin, much of r²SCAN's and PBEsol's difference from HSE06 in a is this error in the core's treatment, so b and the atoms' spins compare the functionals more fairly. The field gradients weren't tested in that way. Quadrupole couplings of B, Zn, Ga, Ge and In may be somewhat off. Searching 47 defects again, with three times the random moves, found a state that was over 0.1 eV lower at 5 of their 154 stable charges (3%), all in oxides.", "definitions": "Couplings are for H = S·A·I, with the state's whole spin S, and include the sign of the isotope's magnetic moment. The isotropic part a is the contact term. The axial part b is half of the dipolar principal value of largest size, so an axial tensor has a + 2b along its axis and a − b across it. At g = 2, 28.0 MHz splits a line by 1 mT. Vzz is the electric field gradient's principal value of largest size, and η is |Vxx − Vyy|/|Vzz|. In the methods other than HSE06, b and Vzz are from the principal values whose axes lie nearest to HSE06's. An atom's spin is the net spin, in electrons, of all the space that is nearer to it than to any other atom, so a vacancy's is shared among its neighbours. The parts by angular momentum are those within its PAW sphere, which misses much of a diffuse orbital and can take in some of a neighbour's. Places are in Å from the defect's middle. They and the axes are in the Cartesian frame of the primitive cell below. A small v is a vacancy.", "notes": ["The a of Cd is rough here, as it leaves out the core's polarisation. VASP's term for that is 11% of it in r²SCAN and 17% of it in PBEsol."], "structure_in_HSE06": {"in_words": "One Cd lies on a 6-fold site of In, with 6 O at 2.14 to 2.35 Å.", "atoms_as_element_x_y_z_spin": ["Cd 0.00 0.00 0.00 0.09", "O 1.13 -1.52 -0.98 0.25", "O -1.13 -1.53 0.98 0.25", "O 1.20 1.26 -1.43 0.16", "O -1.20 1.26 1.44 0.16", "O -1.65 0.89 -1.41 -0.01", "O 1.65 0.89 1.41 -0.01"]}, "spin_on_all_atoms_by_element": {"HSE06": {"Cd": 0.09, "In": -0.03, "O": 0.94}, "DD-PBE0": {"Cd": 0.09, "In": -0.03, "O": 0.94}, "r²SCAN": {"Cd": 0.1, "In": -0.02, "O": 0.93}, "PBEsol": {"Cd": 0.1, "In": -0.01, "O": 0.91}}, "isotopes": {"¹¹¹Cd": {"I": "1/2", "γ/2π_MHz/T": -9.069, "natural_abundance_percent": 12.8, "tests_on_radicals": {"with s-like spin": {"all_electron_a_in_HSE06_MHz": -3658, "VASP's_error_percent": {"HSE06": -2, "r²SCAN": -4, "PBEsol": 2}}, "VASP's_error_in_b_in_HSE06_percent": 3}}, "¹⁷O": {"I": "5/2", "γ/2π_MHz/T": -5.774, "Q_barn": -0.0256, "natural_abundance_percent": 0.038, "tests_on_radicals": {"with s-like spin": {"all_electron_a_in_HSE06_MHz": -275, "VASP's_error_percent": {"HSE06": 3, "r²SCAN": 15, "PBEsol": 6}}, "with pure p spin": {"all_electron_a_in_HSE06_MHz": -58.8, "VASP's_error_percent": {"HSE06": 5, "r²SCAN": 69, "PBEsol": 19}}, "VASP's_error_in_b_in_HSE06_percent": 2}}, "¹¹⁵In": {"I": "9/2", "γ/2π_MHz/T": 9.386, "Q_barn": 0.77, "natural_abundance_percent": 95.71, "tests_on_radicals": {"with s-like spin": {"all_electron_a_in_HSE06_MHz": 3007, "VASP's_error_percent": {"HSE06": -3, "r²SCAN": 0, "PBEsol": 1}}, "with pure p spin": {"all_electron_a_in_HSE06_MHz": -489, "VASP's_error_percent": {"HSE06": -3, "r²SCAN": 2, "PBEsol": -2}}, "VASP's_error_in_b_in_HSE06_percent": 0}}}, "about_the_shells": "No symmetry was imposed on the runs. The approximate point group has those of the crystal's operations that keep the nearby atoms within 0.07 Å (0.2 Å in a flexible network, if its bonds match), and the main spins and their couplings within 15%, in HSE06 or on a mesh if one was run. Spins and tensors are averaged over it, since the supercell and its k-point often have less symmetry than the defect. Where they split like nuclei by more than that, the group found is too low. A shell is the nuclei of one element that lie about as far from the defect's middle and whose principal values match within about 5% of the largest, by symmetry or by chance. Its values are their mean, and its place, neighbours and axis are those of one of them. Only the defect's own atoms, those with the most spin and the most strongly coupled are given, and none that lies nearly as close to the defect's image in the next cell. The values are for one frozen structure, whose spin can be gathered on fewer atoms than ESR finds. A real centre that hops or tunnels between like distortions shows their average, and one on another of the host's sites may differ.", "approximate_point_group": "C2", "shells": [{"nucleus": "¹¹¹Cd", "count": 1, "role": "the defect's own", "place_Å": "0.00 0.00 0.00", "from_the_nearest_atom_with_the_most_spin_Å": 2.14, "neighbours": "6 O at 2.14 to 2.35 Å", "spin_on_each_atom": {"HSE06": 0.089, "DD-PBE0": 0.091, "r²SCAN": 0.095, "PBEsol": 0.099}, "spin_in_its_sphere_in_HSE06": {"s": -0.026, "p": -0.02, "d": 0.129, "f": 0.001}, "isotropic_a_MHz": {"HSE06": 641, "DD-PBE0": 619, "r²SCAN": 437, "PBEsol": 274}, "axial_b_MHz": {"HSE06": 50.9, "DD-PBE0": 51.4, "r²SCAN": 49.9, "PBEsol": 49.3}, "principal_values_in_HSE06_MHz": [743, 592, 588], "axis_of_b_in_HSE06": "0.68 0.00 0.73"}, {"nucleus": "¹⁷O", "count": 2, "role": "the one with the most spin in HSE06", "place_Å": "-1.13 -1.53 0.98", "neighbours": "1 Cd at 2.14 Å and 3 In at 2.19 to 2.24 Å", "spin_on_each_atom": {"HSE06": 0.251, "DD-PBE0": 0.249, "r²SCAN": 0.214, "PBEsol": 0.193}, "spin_in_its_sphere_in_HSE06": {"s": 0.006, "p": 0.224}, "isotropic_a_MHz": {"HSE06": -29.7, "DD-PBE0": -28.4, "r²SCAN": -36.2, "PBEsol": -16.5}, "core's_part_of_a_in_HSE06_MHz": 36.4, "axial_b_MHz": {"HSE06": -41.4, "DD-PBE0": -41.0, "r²SCAN": -34.9, "PBEsol": -30.3}, "principal_values_in_HSE06_MHz": [-112, 11.8, 11.4], "axis_of_b_in_HSE06": "0.60 0.65 -0.47", "quadrupole_coupling_eQVzz/h_MHz": {"HSE06": -5.18, "DD-PBE0": -5.13, "r²SCAN": -4.19, "PBEsol": -3.81}, "η_in_HSE06": 0.34}, {"nucleus": "¹¹⁵In", "count": 2, "place_Å": "-2.56 -2.86 -0.01", "from_the_nearest_atom_with_the_most_spin_Å": 2.19, "neighbours": "6 O at 2.17 to 2.19 Å", "spin_on_each_atom": {"HSE06": -0.002, "DD-PBE0": -0.002, "r²SCAN": -0.001, "PBEsol": 0.0}, "spin_in_its_sphere_in_HSE06": {"s": -0.003, "p": -0.002, "d": 0.003}, "isotropic_a_MHz": {"HSE06": -78.1, "DD-PBE0": -75.1, "r²SCAN": -68.4, "PBEsol": -48.8}, "axial_b_MHz": {"HSE06": 1.19, "DD-PBE0": 1.24, "r²SCAN": 1.19, "PBEsol": 1.52}, "principal_values_in_HSE06_MHz": [-79.8, -78.8, -75.8], "axis_of_b_in_HSE06": "0.70 0.59 0.41", "quadrupole_coupling_eQVzz/h_MHz": {"HSE06": 158, "DD-PBE0": 157, "r²SCAN": 148, "PBEsol": 152}, "η_in_HSE06": 0.03}, {"nucleus": "¹¹⁵In", "count": 2, "place_Å": "2.55 -0.29 -2.20", "from_the_nearest_atom_with_the_most_spin_Å": 2.24, "neighbours": "6 O at 2.13 to 2.24 Å", "spin_on_each_atom": {"HSE06": -0.004, "DD-PBE0": -0.004, "r²SCAN": -0.004, "PBEsol": -0.003}, "spin_in_its_sphere_in_HSE06": {"s": -0.003, "p": -0.003}, "isotropic_a_MHz": {"HSE06": -72.8, "DD-PBE0": -70.6, "r²SCAN": -66.9, "PBEsol": -56.4}, "axial_b_MHz": {"HSE06": 0.41, "DD-PBE0": 0.37, "r²SCAN": 0.36, "PBEsol": 0.26}, "principal_values_in_HSE06_MHz": [-73.4, -73.1, -72.0], "axis_of_b_in_HSE06": "0.67 0.05 0.74", "quadrupole_coupling_eQVzz/h_MHz": {"HSE06": 98.9, "DD-PBE0": 98.9, "r²SCAN": 96.3, "PBEsol": 98.3}, "η_in_HSE06": 0.98}, {"nucleus": "¹⁷O", "count": 2, "place_Å": "1.20 1.26 -1.43", "from_the_nearest_atom_with_the_most_spin_Å": 2.82, "neighbours": "3 In at 2.15 to 2.20 Å and 1 Cd at 2.25 Å", "spin_on_each_atom": {"HSE06": 0.156, "DD-PBE0": 0.156, "r²SCAN": 0.156, "PBEsol": 0.15}, "spin_in_its_sphere_in_HSE06": {"s": 0.004, "p": 0.137}, "isotropic_a_MHz": {"HSE06": -18.8, "DD-PBE0": -18.0, "r²SCAN": -23.7, "PBEsol": -10.5}, "core's_part_of_a_in_HSE06_MHz": 22.4, "axial_b_MHz": {"HSE06": -25.5, "DD-PBE0": -25.5, "r²SCAN": -24.9, "PBEsol": -22.8}, "principal_values_in_HSE06_MHz": [-69.8, 6.77, 6.6], "axis_of_b_in_HSE06": "-0.55 -0.57 0.62", "quadrupole_coupling_eQVzz/h_MHz": {"HSE06": -0.81, "DD-PBE0": -0.81, "r²SCAN": -0.76, "PBEsol": -0.59}, "η_in_HSE06": 0.78}, {"nucleus": "¹¹⁵In", "count": 2, "place_Å": "0.33 -2.85 -2.56", "from_the_nearest_atom_with_the_most_spin_Å": 2.22, "neighbours": "6 O at 2.13 to 2.23 Å", "spin_on_each_atom": {"HSE06": -0.002, "DD-PBE0": -0.002, "r²SCAN": -0.001, "PBEsol": 0.0}, "spin_in_its_sphere_in_HSE06": {"s": -0.003, "p": -0.002, "d": 0.001}, "isotropic_a_MHz": {"HSE06": -64.6, "DD-PBE0": -62.4, "r²SCAN": -54.2, "PBEsol": -39.3}, "axial_b_MHz": {"HSE06": 0.61, "DD-PBE0": 0.66, "r²SCAN": 0.53, "PBEsol": 0.8}, "principal_values_in_HSE06_MHz": [-65.8, -64.6, -63.4], "quadrupole_coupling_eQVzz/h_MHz": {"HSE06": 124, "DD-PBE0": 124, "r²SCAN": 115, "PBEsol": 114}, "η_in_HSE06": 0.71}, {"nucleus": "¹¹⁵In", "count": 2, "place_Å": "0.37 2.23 2.53", "from_the_nearest_atom_with_the_most_spin_Å": 4.33, "neighbours": "6 O at 2.14 to 2.23 Å", "spin_on_each_atom": {"HSE06": -0.002, "DD-PBE0": -0.002, "r²SCAN": -0.002, "PBEsol": -0.001}, "spin_in_its_sphere_in_HSE06": {"s": -0.001, "p": -0.001}, "isotropic_a_MHz": {"HSE06": -32.4, "DD-PBE0": -31.6, "r²SCAN": -34.0, "PBEsol": -29.1}, "axial_b_MHz": {"HSE06": -0.63, "DD-PBE0": -0.61, "r²SCAN": -0.67, "PBEsol": -0.47}, "principal_values_in_HSE06_MHz": [-33.7, -31.9, -31.8], "axis_of_b_in_HSE06": "0.96 0.14 0.25", "quadrupole_coupling_eQVzz/h_MHz": {"HSE06": 124, "DD-PBE0": 124, "r²SCAN": 119, "PBEsol": 121}, "η_in_HSE06": 0.97}, {"nucleus": "¹¹⁵In", "count": 2, "place_Å": "-2.54 2.24 -0.01", "from_the_nearest_atom_with_the_most_spin_Å": 4.14, "neighbours": "6 O at 2.13 to 2.20 Å", "spin_on_each_atom": {"HSE06": -0.002, "DD-PBE0": -0.001, "r²SCAN": -0.001, "PBEsol": -0.001}, "spin_in_its_sphere_in_HSE06": {"s": -0.001, "p": -0.001}, "isotropic_a_MHz": {"HSE06": -27.6, "DD-PBE0": -27.0, "r²SCAN": -29.7, "PBEsol": -25.1}, "axial_b_MHz": {"HSE06": -0.48, "DD-PBE0": -0.46, "r²SCAN": -0.42, "PBEsol": -0.21}, "principal_values_in_HSE06_MHz": [-28.6, -27.2, -27.1], "axis_of_b_in_HSE06": "0.51 -0.17 0.84", "quadrupole_coupling_eQVzz/h_MHz": {"HSE06": 154, "DD-PBE0": 153, "r²SCAN": 144, "PBEsol": 147}, "η_in_HSE06": 0.41}], "agreement_between_methods": {"about": "Each is against HSE06. The overlap is 1 − Σ|s − s′|/Σ(|s| + |s′|) over all atoms, and is 1 where their spins are the same. The counts and the mean are over the shells above that have a principal value of 5 MHz or more in HSE06, and the mean is of the changes' sizes, in the principal value whose axis lies nearest to that of HSE06's largest. DD-PBE0 has nearly HSE06's share of exact exchange in this host, so their agreement is little test.", "DD-PBE0": {"overlap_of_the_atoms'_spins": 1.0, "shells_with_the_same_sign_of_a": "8 of 8", "same_strongest_shell": true, "mean_change_in_the_largest_principal_value_percent": 3}, "r²SCAN": {"overlap_of_the_atoms'_spins": 0.93, "shells_with_the_same_sign_of_a": "8 of 8", "same_strongest_shell": true, "mean_change_in_the_largest_principal_value_percent": 11}, "PBEsol": {"overlap_of_the_atoms'_spins": 0.88, "shells_with_the_same_sign_of_a": "8 of 8", "same_strongest_shell": true, "mean_change_in_the_largest_principal_value_percent": 27}}, "host_crystal": {"space_group": "Ia-3", "primitive_cell_Å": ["5.0785 5.0785 5.0785", "5.0785 -5.0785 -5.0785", "-5.0785 5.0785 -5.0785"], "supercell_matrix": [[-1, 1, 0], [-1, -1, -2], [-1, -2, -1]], "nearest_image_Å": 14.4}, "run_times": ["a rough start in PBEsol or PBEsol+U, an HSE06 relaxation, and the couplings in HSE06 and then in the three other methods, in VASP (160 atoms): 7,431 s on 32 vCPUs (Intel Xeon)."]}